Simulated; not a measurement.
{"formula": "InAlSe2", "space_group": "Cm", "property": "electric field gradients and quadrupole couplings", "method": {"name": "r²SCAN+rVV10", "program": "dft", "known_error": "In our tests on 74 crystals, 83 quadrupole couplings of various elements lay typically 10% from the measured ones, and within 25% four times in five, though small ones can be far off."}, "notes": ["The gradients are for atoms at rest. Vzz is the tensor's principal value of largest size. A coupling is the size of eQVzz/h, for the isotope's tabulated quadrupole moment Q (Stone, IAEA, INDC(NDS)-0833, 2021). A site's number counts its element's sites in the structure's order.", "Spin–orbit coupling is left out, which can move the gradients at and beside In. In our tests it moved some heavy elements' by next to nothing, and Bi's in Bi₂Se₃ by over half."], "caution": "Some of these results are doubtful; see the notes after them.", "structure": {"cell": {"a": 6.315, "b": 12.103, "c": 6.376, "beta": 119.56}, "sites": [["In", "4b", 0, 0.2017, 0], ["Al", "2a", 0.3236, 0, 0.5811], ["Al", "2a", 0.5917, 0, 0.3065], ["Se", "2a", 0.2392, 0, 0.9035], ["Se", "2a", 0.9202, 0, 0.2284], ["Se", "4b", 0.0322, 0.3489, 0.5166]], "relaxed_in": "r²SCAN+rVV10", "starting_structure": "a calculated one from the Alexandria database"}, "values": {"sites": {"In": {"Vzz_1e21_V_per_m2": -3.6, "asymmetry": 0.97, "isotope": "115In", "quadrupole_coupling_size_MHz": 67.2, "highest_NQR_line_MHz": 10.3}, "Al1": {"Vzz_1e21_V_per_m2": -1.18, "asymmetry": 0.81, "Vzz_axis": "at 16° to its shortest bond (to Se)", "isotope": "27Al", "quadrupole_coupling_size_MHz": 4.19, "highest_NQR_line_MHz": 1.14}, "Al2": {"Vzz_1e21_V_per_m2": -1.15, "asymmetry": 0.74, "Vzz_axis": "at 18° to its shortest bond (to Se)", "isotope": "27Al", "quadrupole_coupling_size_MHz": 4.08, "highest_NQR_line_MHz": 1.13}, "Se1": {"Vzz_1e21_V_per_m2": 10.7, "asymmetry": 0.55}, "Se2": {"Vzz_1e21_V_per_m2": 9.38, "asymmetry": 0.46}, "Se3": {"Vzz_1e21_V_per_m2": -11.5, "asymmetry": 0.34}}}, "ground_state": {"method": "r²SCAN+rVV10", "program": "dft", "energy_above_hull_meV_per_atom": 66, "magnetic_order": "none"}, "notes_on_the_results": {"notes": ["By Löwdin's projections, Al1's p orbital along the axis of Vzz holds 0.57 electrons, and the two across it 0.54 each on average; Al2's p orbital along the axis of Vzz holds 0.57 electrons, and the two across it 0.55 each on average. These counts move charge from anions to cations, so they compare only between sites with like neighbours, and to about 0.03 electron. In our tests an imbalance of under 0.2 electron followed the gradient poorly.", "Where the asymmetry is near 1, Vzz's sign and axis say little.", "The remaining notes are on the crystal's structure and ground state.", "The crystal lies 66 meV per atom above another structure of this formula, one from OQMD in space group I4/mcm.", "At its size, the gap in r²SCAN+rVV10 is typically 20 to 40% too narrow, by our tests, and can be under half the real one."]}, "run_times": {"this_property": ["r²SCAN+rVV10 single point with electric field gradients (8 atoms, 192 k-points): 54 s on 4 vCPUs (Intel Xeon).", "r²SCAN+rVV10 single point (8 atoms, 192 k-points): 68 s on 4 vCPUs (Intel Xeon).", "Together these used 8.1 vCPU-minutes."]}}